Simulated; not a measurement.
{"formula": "Ba2InTiS5", "space_group": "Cmc2_1", "property": "magnetic ordering temperature, exchange couplings and magnons", "method": {"name": "r²SCAN+rVV10 fit to collinear orders' energies, with a classical Monte Carlo", "program": "The DFT code and UppASD 6.0.2", "known_error": "On insulators in our tests, it came within a quarter of the measured ordering temperature for 8 of 17, and was mostly too high."}, "notes": ["These values belong to the calculated collinear order, which may well not be the real one, and another order would have others.", "The couplings are from the energies of collinear orders, with the relaxed crystal held. 15 runs were made, in cells of up to 72 atoms. The k-meshes have 36 to 144 points.", "The Curie–Weiss temperature is much rougher than an ordering temperature, and can have the wrong sign where couplings compete.", "A coupling's neighbours are the number of such pairs that an atom of its first site has, on average.", "With the same couplings, quantum spins S would have mean-field and Curie–Weiss temperatures (S + 1)/S times as large as these classical ones.", "The remaining notes are on the crystal's structure and ground state.", "Without a U, the gap in r²SCAN+rVV10 of a compound with moments on an open d shell can be several times too narrow.", "r²SCAN+rVV10 can choose the wrong magnetic order, or give one to a crystal that really has none."], "caution": "Some of these results are doubtful; see the notes after them.", "values": {"neel_temperature_K": 16, "mean_field_temperature_K": 72, "curie_weiss_temperature_K": 58, "model_keeps_the_order": true, "magnon_bandwidth_meV": 79, "fastest_magnon_speed_km_per_s": 5.3, "mean_spins_with_what_they_induce_μB": {"Ti": 1.0}, "chief_couplings": [{"pair": "Ti–Ti", "distance_Å": 4.03, "neighbours": 2, "spins": "parallel", "J_meV": 9.5}, {"pair": "Ti–Ti", "distance_Å": 6.74, "neighbours": 4, "spins": "opposed", "J_meV": -0.43}, {"pair": "Ti–Ti", "distance_Å": 8.06, "neighbours": 2, "spins": "parallel", "J_meV": -1.1}]}, "structure": {"cell": {"a": 4.032, "b": 17.67, "c": 12.64}, "sites": [["Ba", "4a", 0, 0.1189, 0], ["Ba", "4a", 0, 0.1391, 0.3855], ["In", "4a", 0, 0.4459, 0.2423], ["Ti", "4a", 0, 0.2164, 0.6698], ["S", "4a", 0, 0.0561, 0.631], ["S", "4a", 0, 0.2901, 0.0493], ["S", "4a", 0, 0.31, 0.3066], ["S", "4a", 0, 0.3477, 0.6873], ["S", "4a", 0, 0.4948, 0.9129]], "relaxed_in": "r²SCAN+rVV10", "starting_structure": "a calculated one from the Alexandria database"}, "ground_state": {"method": "r²SCAN+rVV10", "program": "dft", "energy_above_hull_meV_per_atom": 50, "magnetic_order": "antiferromagnetic"}, "notes_on_the_results": {"notes": ["They are fitted to E = −Σ J e·e over pairs of unit vectors, so a positive J favours parallel spins. There are 4 couplings, out to 9.1 Å, which take in those of longer bonds. Of the couplings, 1 is too small to tell from none, and taken as none. The fit misses the energies by 0.02 meV per spin, where those energies span 20 meV per spin.", "All of one atom's couplings add up to: Ti +18.5 meV. In such a sum each counts as positive where it favours this order. In the model, parallel spins lie 1.7 meV per spin above this order, with the structure held.", "In the model this order is stable against every small turn, so no spiral, canting or other order lies lower.", "In one direction its order has next to no stiffness, since its layers or chains are hardly coupled or since couplings cancel, and a lone layer or chain of such spins never quite orders. So the Monte Carlo's figure is only an estimate: the temperature at which the order spreads across the finite sample that was simulated, or across one of its layers. Whether and where the real crystal orders would depend on its anisotropy and on quantum fluctuations, which are left out.", "The magnons are from linear spin-wave theory without anisotropy. The long waves' speed in the slowest direction couldn't be settled."]}, "run_times": {"this_property": ["r²SCAN+rVV10 single point, 5 runs (spin-polarised): from 2.1 min to 8.5 min (both of those: 36 atoms, 72 k-points) on 4 vCPUs (Intel Xeon), summing to 28 min.", "r²SCAN+rVV10 single point, 10 runs (spin-polarised): from 2.1 min (36 atoms, 96 k-points) to 13 min (72 atoms, 36 k-points) on 16 vCPUs (Intel Xeon), summing to 52 min.", "UppASD, classical Heisenberg Monte Carlo temperature scan with the model's ground state and spin waves, 2 runs (2 spins and 8 couplings per cell, supercells of some thousands of spins): 26 s to 2.7 min each on 16 vCPUs.", "Together these used 16 vCPU-hours."]}}